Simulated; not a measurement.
{"formula": "ScGaI", "space_group": "P-3m1", "property": "band gap", "method": {"name": "HSE06, without phonons or spin–orbit coupling, but for the values that name the coupling", "program": "dft", "known_error": "In our tests HSE06 closed several narrow gaps, of up to 0.3 eV, and an optical one of 0.75 eV. A zero can also be false where the real crystal has a lower symmetry."}, "notes": ["The calculation keeps the crystal's symmetry, so it could miss a gap that needs orbitals or charges to order, or atoms to pair."], "structure": {"cell": {"a": 4.028, "c": 10.997}, "sites": [["Sc", "2c", 0, 0, 0.1723], ["Ga", "2d", "1/3", "2/3", 0.0331], ["I", "2d", "1/3", "2/3", 0.6582]], "relaxed_in": "r²SCAN+rVV10", "starting_structure": "a calculated one, made by putting other elements into a structure from the Materials Project or the Crystallography Open Database and relaxing it with the learned potential PET-OMat"}, "values": {"band_gap_eV": 0.0, "band_gap_with_spin_orbit_eV": 0.0}, "ground_state": {"method": "r²SCAN+rVV10", "program": "dft", "energy_above_hull_meV_per_atom": 0, "band_gap_eV": 0.0, "band_gap_with_spin_orbit_eV": 0.0, "magnetic_order": "none"}, "notes_on_the_results": {"notes": ["The valence and conduction bands overlap, by at least 0.30 eV.", "When HSE06 is made self-consistent with spin–orbit coupling, any gap is still under 0.05 eV."]}, "run_times": {"this_property": ["HSE06 single point with band energies (6 atoms, 144 k-points, bands at 2 k-points): 14 s on 16 vCPUs (AMD EPYC).", "HSE06+SOC single point with band energies (6 atoms, 144 k-points, bands at 2 k-points): 4.2 min on 16 vCPUs (Intel Xeon).", "Together these used 71 vCPU-minutes."]}}